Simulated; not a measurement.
{"formula": "Ga2AsP", "space_group": "R3m", "property": "point defect", "of": {"defect": "interstitial H"}, "method": {"name": "HSE06 supercell at one k-point, with the atoms held where r²SCAN left them after a search in PBEsol, and corrected for its size", "program": "VASP 6.6.1, with our DFT code for the band gap and the permittivities, and pydefect 0.10.1 for the correction", "known_error": "Hydrogen's levels were 0.09 eV from measured ones on average in eight semiconductors."}, "notes": ["Charges from +1 to −1 were calculated, in a supercell of 48 atoms whose images lie 10.4 Å apart. There, at one mean-value k-point, away from Γ, VASP relaxed twelve defect structures with PBEsol, and then, with r²SCAN, the best at each charge that the defect held. A relaxation stops, often at its first step in the second functional, once it is predicted to gain under 4 meV more in the first or 8 meV in the second, and that gain is counted. One that runs out of steps may have up to 50 meV left. The size correction (after Kumagai and Oba) uses a static permittivity of 12.3 to 12.4 by axis.", "Only its likeliest places were calculated, so a lower one may have been missed. Only the nearest neighbours are listed, so longer bonds may be left out.", "The remaining notes are on the crystal's structure and ground state.", "The gap in r²SCAN is typically 20 to 30% too narrow, by our tests."], "caution": "The crystal's structure or ground state is in some doubt; see the notes after the results.", "values": {"host_band_gap_eV": 1.85, "stable_charges": [1, -1], "transition_levels": [{"charges": "+1/-1", "above_valence_band_eV": 1.02, "below_conduction_band_eV": 0.83}]}, "structure": {"cell": {"a": 3.93, "c": 19.261}, "sites": [["Ga", "3a", 0, 0, 0], ["Ga", "3a", 0, 0, 0.4952], ["As", "3a", 0, 0, 0.6224], ["P", "3a", 0, 0, 0.1226]], "relaxed_in": "r²SCAN", "starting_structure": "a calculated one from the Materials Project"}, "ground_state": {"method": "r²SCAN", "program": "our DFT code", "energy_above_hull_meV_per_atom": 10, "magnetic_order": "none"}, "notes_on_the_results": {"notes": ["VASP then ran HSE06 on three of the defect's structures and on the perfect cell, with the atoms held. Those are the states that were stable in r²SCAN or might become so, and the hybrid hasn't tested any other charge. The valence-band top is the perfect cell's highest level, moved by r²SCAN's step from its k-point to the true top, and the gap of 1.9 eV is HSE06's by our DFT code.", "As the Fermi level rises through the gap, the defect's charge goes from +1 to −1. (+1/−1) lies 1.02 eV above the valence-band top and 0.83 eV below the conduction-band bottom. It takes more than one electron at once (negative U), and there the charge 0 lies 0.60 eV higher.", "Counting from the valence-band top, the study from r²SCAN's energies, in the same gap, has (+1/−1) at 0.94 eV.", "At a charge of +1, it has 1 P at 1.40 Å. At a charge of −1, it has 1 Ga at 1.66 Å.", "The remaining notes are on the crystal's structure and ground state.", "Another structure of this formula, one from Alexandria in space group I-42d, lies 6 meV per atom below the crystal."]}, "run_times": {"this_property": ["Our DFT code, r²SCAN single point (4 atoms, 108 k-points): 2 s on 4 vCPUs (AMD EPYC 9R45).", "Our DFT code, HSE06 single point with band energies (4 atoms, 196 k-points, bands at 1 k-point): 16 s on 16 vCPUs (AMD EPYC).", "Our DFT code, r²SCAN single point with band energies (4 atoms, 256 k-points, bands at 4 k-points): 5 s on 4 vCPUs (Intel Xeon 6975P-C).", "Our DFT code, r²SCAN DFPT Γ-point phonons, permittivity and Born charges with their ground state (4 atoms, 256 k-points, 864-point k-mesh for the density and further k-points of its own for the field's response): 1.8 min on 4 vCPUs (AMD EPYC).", "pydefect, finite-size charge corrections, 14 runs: 2 to 3 s each on 4 vCPUs, summing to 37 s.", "Its runs, timed or not, include those on the perfect crystal, and the semilocal search for the defect's structures."]}}